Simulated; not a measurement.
{"formula": "Sc5CBi2Sb", "space_group": "P4/mmm", "property": "plasma frequency and Fermi velocity", "method": {"name": "r²SCAN", "program": "The DFT code and BoltzTraP2 26.3.1", "known_error": "In our tests on 28 metals, its plasma frequencies missed the measured ones by 13% in the median and were mostly too high, most of all in the magnets Fe and FeSn, at 1.7 and 2.6 times the measured."}, "notes": ["BoltzTraP2 interpolated the bands from 105 irreducible k-points. The sums over the Fermi surface are at 300 K, without spin–orbit coupling. The plasma frequency is Drude's, unscreened. All electrons are taken to have one mean free path λ, which isn't calculated. Correlations that make electrons heavier are left out.", "These are the figures of the magnetic order that is given, and can change much with that order."], "caution": "The crystal's structure or ground state is in some doubt; see the notes after the results.", "structure": {"cell": {"a": 4.42, "c": 10.502}, "sites": [["Sc", "1a", 0, 0, 0], ["Sc", "2e", 0, 0.5, 0.5], ["Sc", "2h", 0.5, 0.5, 0.2776], ["C", "1d", 0.5, 0.5, 0.5], ["Bi", "2g", 0, 0, 0.2875], ["Sb", "1c", 0.5, 0.5, 0]], "relaxed_in": "r²SCAN", "starting_structure": "a calculated one from the Alexandria database"}, "values": {"plasma_frequency_eV": 2.22, "rms_fermi_velocity_1e5_m_per_s": 2.5, "resistivity_times_mean_free_path_1e-16_ohm_m2": 28.1, "lowest_plasma_frequency_eV": 1.71, "highest_plasma_frequency_eV": 2.43, "resistivity_times_mean_free_path_along_best_axis_1e-16_ohm_m2": 23.8, "resistivity_times_mean_free_path_along_worst_axis_1e-16_ohm_m2": 43.8, "spin_polarisation_of_current_percent": 17}, "ground_state": {"method": "r²SCAN", "program": "dft", "energy_above_hull_meV_per_atom": 26, "magnetic_order": "ferromagnetic", "kind_of_order_is_decided_in_this_method": false}, "notes_on_the_results": {"notes": ["The plasma frequency is 2.43 eV in the ab plane and 1.71 along c, with a root mean square of 2.22.", "The resistivity times λ is 23.8 × 10⁻¹⁶ Ω m² in the ab plane and 43.8 along c, with a harmonic mean of 28.1.", "The mean plasma frequency is 1.70 eV for the majority spin and 1.42 eV for the minority spin, which add in squares. In these sums the two spins have 0.40 and 0.28 states per eV and atom, with root-mean-square velocities of 2.50 and 2.50 × 10⁵ m/s. With one relaxation time, the current's spin polarisation is 17%, in favour of the majority spin.", "The remaining notes are on the crystal's structure and ground state.", "The magnetic order is undecided, since the lowest states are too close to rank with confidence. DFT often gives a metal weak moments that the real one lacks, so this one's may not be real."]}, "run_times": {"this_property": ["r²SCAN single point with band energies, 3 runs (9 atoms, 432 k-points, spin-polarised): from 16 s (bands at 50 k-points) to 23 s (bands at 320 k-points) on 16 vCPUs (AMD EPYC), summing to 57 s.", "BoltzTraP2, band interpolation and Boltzmann transport, 2 runs (9 atoms, 16 bands): 4 s (50 irreducible k-points) and 4 s (105 irreducible k-points) on 4 vCPUs (AMD EPYC).", "Together these used 16 vCPU-minutes."]}}